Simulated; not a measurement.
{"material": "amorphous Y₀.₉La₀.₁O₁.₅ on GaN", "family": "amorphous insulators on GaN and silicon carbide", "design": {"channel": "GaN", "host": "Y", "guest": "La", "share": 0.1, "nitrogen": 0}, "what": "one cell of amorphous Y₀.₉La₀.₁O₁.₅", "formula": "La4Y36O60", "method": "Quenched from the melt with the learned potential PET-MAD, which also gave the vibrations, and relaxed with its cell in r²SCAN (our DFT code). The gap with vibrations is from one snapshot, so its difference from the gap at rest is noisy. A gap is at Γ. It passes over one filled level for every 20 anions, and up to as many empty ones that are spread over fewer than ten atoms. The optical permittivity is from r²SCAN in VASP.", "check_against_measurements": {"summary": "Barriers for holes were compared with 18 photoemission values from three groups, mostly of simple oxides on GaN. A change of insulator within one group's values was 0.63 eV off, against 1.03 eV for predicting no change, but among the metal oxides alone it was hardly better than predicting no change. Barriers for electrons failed the same check (1.6 eV off, no better than no change), and oxynitrides, the interface's own dipole and the other properties are unchecked.", "properties": {"barrier for holes": {"bar": "missed, with an error in a change of 0.63 eV, where 0.5 was allowed and predicting no change gives 1.03", "least_change_taken_as_resolved": "0.65 eV"}}, "failed": {"barrier for electrons": "an error in a change of 1.63 eV, against a bar of 0.50 and 1.60 for predicting no change"}}, "known_limit": "Against 12 measured cases on GaN and SiC, ten of this method's conduction edges were within about 0.8 eV, as often high as low. MgO's was about 3 eV too low, and that of an oxide of Al and Ti 1.5 eV too high. So a change in the barrier for electrons between insulators was no better than predicting none.", "caveats": ["By our own rule, a cell is partly crystallised if its cations' strongest Bragg peak is over half a perfect crystal's. Glassy ones have 0.15 to 0.4 of it, and some lie between.", "The hybrid's gaps of these glasses can miss those of real films by about 2 eV either way. Silica's is 9.9 eV against a measured 8.9 (Afanas'ev and Stesmans, 2000), and MgO's barriers on GaN are 2.3 eV for holes and 0.1 for electrons, against a measured 1.2 and 2.8 (Supardan and colleagues, 2019)."], "quench_ps": 13.8, "partly_crystallised": false, "density_g_cm3": 5.052, "optical_permittivity_zz": 3.727, "gap_ev": {"r2scan": 3.902, "hse06": 4.894, "dielectric_dependent_pbe0": 5.786, "dielectric_dependent_pbe0_with_vibrations": 5.558}, "cations": {"La": {"anions_around": 6.75, "median_bond_angstrom": 2.488}, "Y": {"anions_around": 5.972, "median_bond_angstrom": 2.275}}, "largest_force_left_ev_angstrom": 0.043, "structure_from_learned_potential": {"lattice_angstrom": [[11.631, 0.0, 0.0], [0.0, 11.631, 0.0], [0.0, 0.0, 11.631]], "sites_fractional": [["O", 0.261, 0.9984, 0.3299], ["Y", 0.388, 0.5184, 0.8744], ["O", 0.9584, 0.6728, 0.394], ["O", 0.8888, 0.7803, 0.9556], ["Y", 0.8124, 0.6276, 0.0409], ["Y", 0.056, 0.6016, 0.2484], ["O", 0.4926, 0.7407, 0.2598], ["Y", 0.6799, 0.2557, 0.614], ["O", 0.7815, 0.4439, 0.9827], ["O", 0.4285, 0.7213, 0.5094], ["Y", 0.3376, 0.3965, 0.1831], ["O", 0.1376, 0.8841, 0.874], ["Y", 0.7704, 0.7672, 0.6096], ["O", 0.6471, 0.6262, 0.9467], ["O", 0.0624, 0.2744, 0.8993], ["Y", 0.6854, 0.4799, 0.8177], ["Y", 0.8804, 0.5235, 0.4937], ["Y", 0.9443, 0.2654, 0.6427], ["O", 0.6806, 0.2237, 0.0084], ["Y", 0.6407, 0.0275, 0.3774], ["O", 0.3269, 0.2679, 0.3435], ["O", 0.9832, 0.773, 0.178], ["Y", 0.732, 0.0195, 0.7952], ["La", 0.3116, 0.9302, 0.9524], ["O", 0.6683, 0.917, 0.9594], ["O", 0.6733, 0.6384, 0.7145], ["O", 0.4293, 0.6493, 0.7493], ["O", 0.8923, 0.0593, 0.8944], ["O", 0.1143, 0.5962, 0.8521], ["Y", 0.8943, 0.0315, 0.4877], ["Y", 0.3061, 0.5945, 0.4347], ["O", 0.7257, 0.6986, 0.1939], ["Y", 0.618, 0.3956, 0.0869], ["O", 0.5495, 0.1577, 0.51], ["O", 0.5282, 0.3979, 0.9029], ["O", 0.8026, 0.3332, 0.7634], ["O", 0.1818, 0.3218, 0.1161], ["O", 0.8107, 0.3458, 0.5127], ["O", 0.0224, 0.1834, 0.4663], ["Y", 0.1259, 0.8996, 0.2267], ["Y", 0.1227, 0.4454, 0.9763], ["Y", 0.0695, 0.7338, 0.9718], ["La", 0.8452, 0.296, 0.2904], ["O", 0.3788, 0.9497, 0.5405], ["O", 0.2203, 0.5084, 0.2896], ["O", 0.9787, 0.4471, 0.3362], ["Y", 0.421, 0.3229, 0.5067], ["O", 0.3208, 0.1915, 0.615], ["Y", 0.0891, 0.1685, 0.065], ["Y", 0.2237, 0.2313, 0.7776], ["O", 0.4575, 0.2593, 0.1121], ["O", 0.8183, 0.118, 0.6425], ["O", 0.4527, 0.787, 0.0152], ["O", 0.0313, 0.4179, 0.5826], ["O", 0.159, 0.9052, 0.6276], ["O", 0.253, 0.4134, 0.8041], ["O", 0.7509, 0.8948, 0.4534], ["Y", 0.8583, 0.944, 0.0489], ["Y", 0.8506, 0.2676, 0.9453], ["O", 0.3578, 0.1262, 0.8508], ["O", 0.7472, 0.9386, 0.2089], ["O", 0.5585, 0.403, 0.6431], ["La", 0.1333, 0.3472, 0.4095], ["O", 0.4857, 0.5166, 0.1627], ["O", 0.9327, 0.649, 0.6238], ["Y", 0.5979, 0.8474, 0.1339], ["O", 0.2892, 0.5299, 0.0332], ["Y", 0.6044, 0.5832, 0.3034], ["Y", 0.0252, 0.9756, 0.7636], ["O", 0.4745, 0.4954, 0.4248], ["Y", 0.1414, 0.5281, 0.6809], ["O", 0.2534, 0.0633, 0.0925], ["O", 0.0858, 0.1368, 0.6921], ["O", 0.0139, 0.009, 0.1276], ["Y", 0.0441, 0.777, 0.5366], ["O", 0.7804, 0.1335, 0.3777], ["O", 0.0052, 0.5627, 0.0698], ["Y", 0.8456, 0.8022, 0.3066], ["O", 0.5972, 0.1455, 0.7665], ["Y", 0.327, 0.7982, 0.6532], ["O", 0.1979, 0.6701, 0.5765], ["O", 0.6564, 0.8795, 0.7075], ["O", 0.2142, 0.7933, 0.0834], ["O", 0.2658, 0.4365, 0.5381], ["O", 0.9164, 0.8937, 0.6363], ["Y", 0.3911, 0.8593, 0.3723], ["Y", 0.4529, 0.0597, 0.6747], ["Y", 0.5461, 0.5855, 0.5869], ["Y", 0.3552, 0.6796, 0.1398], ["O", 0.4991, 0.9843, 0.2539], ["La", 0.196, 0.0597, 0.5113], ["O", 0.9276, 0.2494, 0.1164], ["O", 0.0143, 0.9131, 0.3967], ["O", 0.7061, 0.432, 0.2453], ["O", 0.2472, 0.7447, 0.3153], ["Y", 0.3676, 0.1204, 0.2235], ["Y", 0.5138, 0.2104, 0.9289], ["O", 0.7051, 0.6272, 0.4717], ["Y", 0.5734, 0.7723, 0.845], ["O", 0.4209, 0.8986, 0.7818]]}, "structure_after_r2scan": {"lattice_angstrom": [[11.601, 0.396, 0.584], [0.396, 11.575, 0.198], [0.584, 0.198, 11.589]], "sites_fractional": [["O", 0.2605, 0.9995, 0.3165], ["Y", 0.403, 0.4834, 0.8217], ["O", 0.9479, 0.6915, 0.4082], ["O", 0.9053, 0.8181, 0.967], ["Y", 0.832, 0.6328, 0.0144], ["Y", 0.0634, 0.6208, 0.2584], ["O", 0.4739, 0.7306, 0.2494], ["Y", 0.6596, 0.2613, 0.628], ["O", 0.7942, 0.4419, 0.9823], ["O", 0.4258, 0.7177, 0.512], ["Y", 0.335, 0.393, 0.1703], ["O", 0.1693, 0.8492, 0.8514], ["Y", 0.7897, 0.776, 0.6289], ["O", 0.7014, 0.6634, 0.8955], ["O", 0.0691, 0.2757, 0.9258], ["Y", 0.711, 0.4901, 0.818], ["Y", 0.8704, 0.5327, 0.5079], ["Y", 0.9313, 0.2588, 0.6314], ["O", 0.6837, 0.2024, 0.9781], ["Y", 0.6435, 0.0292, 0.3794], ["O", 0.3299, 0.2709, 0.3406], ["O", 0.9699, 0.8096, 0.1979], ["Y", 0.7259, 0.0342, 0.8182], ["La", 0.3005, 0.9338, 0.9586], ["O", 0.5846, 0.9752, 0.9698], ["O", 0.7178, 0.5957, 0.6512], ["O", 0.4571, 0.6495, 0.7488], ["O", 0.8912, 0.0572, 0.8977], ["O", 0.0513, 0.5939, 0.8712], ["Y", 0.8859, 0.0304, 0.4917], ["Y", 0.3077, 0.5964, 0.4414], ["O", 0.7176, 0.6951, 0.1651], ["Y", 0.6205, 0.366, 0.0722], ["O", 0.5519, 0.166, 0.5148], ["O", 0.5529, 0.4216, 0.9013], ["O", 0.8054, 0.3247, 0.7694], ["O", 0.1627, 0.3313, 0.147], ["O", 0.7941, 0.3541, 0.5137], ["O", 0.0149, 0.1918, 0.458], ["Y", 0.1283, 0.8933, 0.2463], ["Y", 0.1239, 0.4528, 0.9814], ["Y", 0.0755, 0.742, 0.9864], ["La", 0.8527, 0.3017, 0.302], ["O", 0.3822, 0.9537, 0.5379], ["O", 0.2373, 0.5294, 0.2821], ["O", 0.9778, 0.4639, 0.3426], ["Y", 0.415, 0.3248, 0.4997], ["O", 0.3077, 0.1937, 0.6042], ["Y", 0.1123, 0.1734, 0.0778], ["Y", 0.2039, 0.2374, 0.7681], ["O", 0.469, 0.2541, 0.1148], ["O", 0.8007, 0.121, 0.6455], ["O", 0.4514, 0.7871, 0.013], ["O", 0.0177, 0.4155, 0.5897], ["O", 0.1595, 0.9057, 0.6223], ["O", 0.2297, 0.4193, 0.7992], ["O", 0.7517, 0.8943, 0.4649], ["Y", 0.8948, 0.9719, 0.0842], ["Y", 0.8644, 0.2507, 0.9438], ["O", 0.3355, 0.1284, 0.8411], ["O", 0.7374, 0.9333, 0.2118], ["O", 0.5118, 0.4072, 0.6495], ["La", 0.1334, 0.3569, 0.4072], ["O", 0.4881, 0.5015, 0.1522], ["O", 0.9518, 0.6508, 0.632], ["Y", 0.5908, 0.856, 0.1304], ["O", 0.299, 0.5132, 0.0076], ["Y", 0.6044, 0.5662, 0.2777], ["Y", 0.0276, 0.9576, 0.7736], ["O", 0.4819, 0.4946, 0.4222], ["Y", 0.1008, 0.5379, 0.6925], ["O", 0.3124, 0.0928, 0.0747], ["O", 0.0715, 0.1333, 0.7007], ["O", 0.0907, 0.9849, 0.0741], ["Y", 0.0638, 0.7813, 0.5275], ["O", 0.7856, 0.129, 0.3681], ["O", 0.0084, 0.581, 0.095], ["Y", 0.8065, 0.7742, 0.3118], ["O", 0.5756, 0.1457, 0.768], ["Y", 0.3183, 0.8001, 0.667], ["O", 0.2039, 0.6664, 0.6049], ["O", 0.6733, 0.8823, 0.7368], ["O", 0.2056, 0.7591, 0.1142], ["O", 0.2531, 0.4376, 0.5276], ["O", 0.9235, 0.897, 0.643], ["Y", 0.3858, 0.8545, 0.3778], ["Y", 0.4431, 0.0651, 0.6714], ["Y", 0.5581, 0.5835, 0.5661], ["Y", 0.368, 0.6566, 0.1204], ["O", 0.5055, 0.976, 0.272], ["La", 0.1882, 0.0639, 0.5089], ["O", 0.9226, 0.1803, 0.1211], ["O", 0.0391, 0.9418, 0.4138], ["O", 0.701, 0.4007, 0.2319], ["O", 0.2118, 0.7586, 0.369], ["Y", 0.3815, 0.1191, 0.2333], ["Y", 0.498, 0.1517, 0.9526], ["O", 0.7056, 0.6284, 0.4175], ["Y", 0.5543, 0.7785, 0.8436], ["O", 0.4137, 0.9008, 0.7793]]}, "run_times": ["r²SCAN and HSE06 on the channel's crystal in our DFT code (4 atoms): 11 s on 16 vCPUs (Intel Xeon).", "melt, quench and vibrations of the glass with PET-MAD, 6 runs (100 atoms): 885 to 1,551 s each on 4 vCPUs (AMD EPYC, Intel Xeon).", "r²SCAN relaxation of the glass in our DFT code, 6 runs (100 atoms): 104 to 495 s each on 16 vCPUs (AMD EPYC, Intel Xeon).", "levels of the glass in our DFT code, once with HSE06 and twice with dielectric-dependent PBE0, 6 runs (100 atoms): 211 to 516 s each on 16 vCPUs (AMD EPYC, Intel Xeon).", "melt and quench of the insulator on the channel with PET-MAD, 10 runs (277 atoms): 616 to 2,309 s each on 16 vCPUs (AMD EPYC, Intel Xeon).", "r²SCAN relaxation of the stack in our DFT code, 10 runs (367 atoms): 325 to 949 s each on 16 vCPUs (AMD EPYC, Intel Xeon)."]}